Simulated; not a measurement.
{"formula": "CaYbBr4", "space_group": "Cmmm", "property": "relaxed structure and formation energy", "method": {"name": "r²SCAN+rVV10", "program": "our DFT code", "known_error": "On compounds with a large volume per atom in our tests, it missed measured formation enthalpies by 0.06 eV per atom and volumes by 1.7% on average. Its competing phases and elements may have used any of our builds. Put on one zero, their energies agreed within 0.13 meV per atom in nine of ten, but about one magnetic run in fifty ended in another state."}, "notes": ["A learned potential took the relaxation's first steps, and DFT finished it. No distortion of lower symmetry was looked for, except any that an order of spins or orbitals brings, so the crystal may be unstable against one.", "The values with spin–orbit coupling rest on a further run, with no atom moved. All the others leave it out. In our tests on six compounds, our DFT code and VASP differed by 0.01 eV per atom on average in the coupling's effect on the formation energy.", "The hull is built from a list of measured and predicted phases of these elements, in the same method. Most of those were relaxed by a learned potential and then loosely by DFT, which in a few left the potential's cell as it was.", "A label such as Br1 counts that element's sites, in the structure's order.", "The formation energy is relative to fcc Ca, fcc Yb and solid Br₂.", "r²SCAN binds trivalent Yb too weakly, by about 0.6 eV for each Yb atom beyond its usual error, and divalent YbCl₂ by 0.4, in our tests against measurement.", "With spin–orbit coupling a gap in r²SCAN+rVV10 is usually too narrow, so it needn't be nearer the real one than the gap without."], "values": {"formation_energy_eV_per_atom": -2.222, "energy_above_hull_meV_per_atom": 18, "cohesive_energy_eV_per_atom": 3.95, "band_gap_eV": 1.03, "gap_is_direct": true, "least_direct_gap_eV": 1.03, "density_g_per_cm3": 4.48, "volume_Å3_per_atom": 32.89, "magnetic_order": "none", "formation_energy_with_spin_orbit_eV_per_atom": -2.197, "band_gap_with_spin_orbit_eV": 0.5, "least_direct_gap_with_spin_orbit_eV": 0.5, "dimensions_of_bonding": 3, "is_polar": false, "nearest_neighbours_Å": {"Yb–Br": 2.87, "Ca–Br": 2.88}, "neighbours": {"Ca": "6 Br at 2.88 Å [CaBr₆ octahedron, angles 83 to 97°]", "Yb": "6 Br (2 at 2.87 and 4 at 2.88 Å) [YbBr₆ octahedron, angles 83 to 97°]", "Br1": "2 Yb at 2.88 Å and 1 Ca at 2.88 Å", "Br2": "1 Yb at 2.87 Å and 2 Ca at 2.88 Å"}, "lowest_mixture_of_other_formulas": [{"formula": "CaBr2", "space_group": "R-3m", "share_of_atoms": 0.5, "formation_energy_eV_per_atom": -2.298, "structure_is_from": "Alexandria"}, {"formula": "YbBr2", "space_group": "P-3m1", "share_of_atoms": 0.5, "formation_energy_eV_per_atom": -2.183, "structure_is_by_analogy": true}], "energy_above_that_mixture_meV_per_atom": 18}, "structure": {"cell": {"a": 9.579, "b": 9.564, "c": 4.309}, "sites": [["Ca", "2a", 0, 0, 0], ["Yb", "2c", 0.5, 0, 0.5], ["Br", "4g", 0.3009, 0, 0], ["Br", "4j", 0, 0.1995, 0.5]], "relaxed_in": "r²SCAN+rVV10", "before_relaxation": {"source": "a calculated one from the Open Quantum Materials Database", "space_group": "Cmmm", "cell": {"a": 9.542, "b": 9.546, "c": 4.359}, "sites": [["Ca", "2a", 0, 0, 0], ["Yb", "2c", 0.5, 0, 0.5], ["Br", "4g", 0.3031, 0, 0], ["Br", "4j", 0, 0.1991, 0.5]]}}, "notes_on_the_results": {"notes": ["Through its 6 Br, Ca shares edges with 2 Ca, and corners with 8 Yb. Through its 6 Br, Yb shares edges with 2 Yb, and corners with 8 Ca.", "Another structure of this formula, one from OQMD in space group C2/m, lies 17 meV per atom below the crystal. That structure has a formation energy of −2.240 eV per atom and 31.8 Å³ per atom, and is listed with 6 atoms in its primitive cell. On its own mesh of k-points, that structure's gap is 1.1 eV in r²SCAN+rVV10.", "The CaBr₂ in the mixture lies 7 meV per atom below a measured form, which is in space group Pnnm (COD 4031227).", "No moments survive from a start with parallel spins.", "The band gap is direct, at Γ. r²SCAN puts ytterbium's filled 4f states too high, so the real gap may be much wider than r²SCAN's."]}, "run_times": {"relaxation_and_ground_state": ["The learned potential PET-MAD, first guess at the structure, which DFT may not use (6 atoms): 14 s on 4 vCPUs (Intel Xeon).", "Our DFT code, r²SCAN+rVV10 single point, 3 runs (6 atoms): from 4 s (32 k-points) to 9 s (48 k-points, spin-polarised) on 4 vCPUs, summing to 19 s.", "Our DFT code, r²SCAN+rVV10 relaxation (6 atoms, 48 k-points, 6 steps): 10 s on 4 vCPUs (AMD EPYC).", "Our DFT code, r²SCAN+rVV10 single point with band energies, 2 runs (6 atoms, 48 k-points): 4 s (bands at 4 k-points) and 6 s (bands at 68 k-points) on 4 vCPUs (AMD EPYC).", "Our DFT code, r²SCAN+rVV10+SOC single point with band energies (6 atoms, 32 k-points, bands at 10 k-points): 8 s on 4 vCPUs (AMD EPYC).", "Our DFT code, r²SCAN+rVV10+SOC single point with band energies (6 atoms, 32 k-points, with a search for the band edges over many further k-points): 4 s on 16 vCPUs (AMD EPYC).", "Together these used 5.1 vCPU-minutes."]}}